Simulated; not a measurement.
{"material": "amorphous W₅₀B₃₈Nb₁₂", "nominal_atomic_percent": {"B": 38.0, "Nb": 12.0, "W": 50.0}, "how_its_cells_were_made": "The learned potential PET-MAD-S 1.6 cooled 6 melts of about 100 atoms (starting temperature 4500 K) at 120 K/ps, with its pressure corrected to DFT's, to 45% of their starting temperature, and then to 300 K in a few ps. VASP, in r²SCAN at one k-point, without spin, then relaxed each glass's atoms and volume at 0 K. So fast a quench leaves more disorder than a real glass has, and the composition may really crystallise or unmix.", "cell": "Number 3 of 6. One cell's values scatter about the glass's.", "atoms_in_the_cell": {"B": 38, "Nb": 12, "W": 50}, "structure": {"method": "A learned potential's quench, relaxed in r²SCAN by VASP.", "cubic_cell_side_angstrom": 10.827, "positions_angstrom": {"B": [[10.29, 10.29, 1.63], [1.92, 6.69, 4.2], [3.14, 10.39, 5.8], [2.08, 2.32, 3.34], [6.04, 2.27, 1.23], [2.73, 4.12, 6.45], [4.61, 5.46, 4.35], [1.27, 1.37, 7.58], [8.5, 2.89, 8.38], [9.75, 7.28, 2.8], [1.99, 8.05, 10.72], [3.71, 1.15, 9.84], [9.69, 10.0, 8.07], [7.59, 7.05, 7.59], [1.25, 0.24, 1.04], [4.35, 4.63, 7.19], [4.48, 5.37, 10.03], [10.07, 4.21, 1.95], [10.24, 5.33, 8.84], [6.62, 7.95, 6.37], [0.45, 9.63, 4.63], [3.73, 2.83, 3.35], [6.79, 2.72, 5.67], [1.0, 4.23, 9.98], [6.56, 9.63, 7.0], [10.74, 4.88, 5.12], [0.7, 6.19, 8.11], [4.76, 5.59, 0.86], [2.59, 10.22, 2.19], [5.3, 1.26, 8.82], [2.11, 6.78, 1.09], [6.31, 8.98, 0.49], [5.22, 0.69, 2.19], [0.37, 7.47, 7.05], [7.32, 4.95, 2.14], [9.61, 1.03, 2.61], [4.54, 9.71, 4.69], [7.03, 8.86, 2.8]], "Nb": [[1.53, 1.95, 9.87], [6.19, 3.27, 7.84], [6.52, 5.42, 5.91], [5.1, 0.76, 6.36], [7.75, 0.83, 7.26], [0.88, 8.52, 1.97], [8.83, 5.06, 3.84], [0.59, 3.72, 7.32], [0.28, 9.72, 10.12], [7.45, 0.17, 1.88], [7.97, 10.1, 9.67], [1.0, 9.61, 6.86]], "W": [[6.74, 4.59, 0.04], [6.34, 6.92, 1.77], [10.06, 1.29, 8.52], [4.46, 8.66, 6.59], [2.73, 5.04, 8.73], [5.2, 6.55, 8.21], [7.07, 7.36, 9.96], [5.37, 7.61, 4.33], [10.47, 0.8, 5.9], [8.97, 5.93, 0.95], [5.16, 4.26, 2.48], [2.93, 10.03, 10.77], [2.54, 8.85, 4.22], [7.98, 7.48, 4.41], [2.4, 4.45, 4.08], [0.82, 2.86, 1.48], [2.7, 4.68, 0.69], [2.18, 1.87, 5.62], [10.74, 3.01, 4.02], [10.81, 7.45, 4.79], [9.54, 7.68, 8.87], [8.33, 2.93, 1.91], [5.46, 0.27, 0.08], [5.2, 9.38, 8.99], [3.45, 2.5, 7.91], [0.54, 6.4, 10.49], [2.27, 7.83, 8.52], [3.34, 1.74, 1.35], [8.7, 8.89, 6.49], [4.61, 3.43, 5.36], [8.71, 8.58, 1.13], [9.85, 1.11, 0.37], [6.71, 10.1, 4.68], [9.54, 6.03, 6.64], [9.74, 3.67, 10.29], [8.83, 3.43, 6.28], [8.07, 5.09, 8.64], [3.3, 6.29, 5.99], [4.23, 7.55, 10.8], [3.53, 6.63, 2.69], [0.6, 5.72, 2.57], [7.39, 2.0, 10.1], [4.64, 3.08, 10.32], [0.9, 0.43, 3.26], [6.07, 2.04, 3.6], [3.02, 10.67, 8.13], [4.75, 9.34, 2.26], [9.32, 9.65, 3.63], [3.71, 0.64, 3.83], [8.4, 1.48, 4.44]]}}, "density": {"method": "The volume that VASP's r²SCAN gave after the learned potential's quench.", "known_error": "Against 31 measured amorphous metals it was 3% high on average, and its root-mean-square error in a change was 9%.", "g_per_cm3": 14.0}, "resistivity": {"method": "Calculated by the Kubo–Greenwood formula, in r²SCAN without spin, by our plane-wave PAW DFT code, at 500 eV on a shifted 3×3×3 mesh. The formula's delta function is broadened to a half-width of 0.1 eV at 1/e of its height. The conductivity is averaged over the axes. The structure is VASP's relaxed one, with no thermal motion, so the temperature enters only by the Fermi function. Spin–orbit coupling, localisation beyond the cell, and a real sample's impurities, voids and surfaces are left out.", "known_error": "It narrowly missed our bar on 93 measured amorphous metals with under 40% of Mn, Fe and Co. It was about 10% low on average, and the root-mean-square error of the logarithm was 26% (32% among films), against 53% for one constant. By a split made afterwards, the 71 that are based on transition metals give 21% against 28%, with 83% of clearly different pairs in the right order, where our bar is 85%. All ten that measure over 300 µΩ cm came out at 0.4 to 0.7 of that. Only one of the 93 held nitrogen, and none was a boride or phosphide of an early transition metal.", "cautions": ["Some of these results are doubtful; see the notes after them."], "at_300_k_microohm_cm": 194.0, "at_other_broadenings_microohm_cm": {"0.05 eV": 187.0, "0.2 eV": 190.0, "0.4 eV": 170.0}, "notes_on_the_results": {"cautions": ["In this cell, the program found no broadening at which the conductivity is level at 300 K.", "Among the checked alloys that were calculated at 100 to 200 µΩ cm, one constant did as well as this method (22%), so a small difference from another such alloy may not be real."]}}, "density_of_states": {"method": "Our sums over the same levels, in r²SCAN without spin, by our plane-wave PAW DFT code, each broadened by exp(−x²/s²) with s = 0.15 eV, and counting both spins.", "known_error": "It wasn't checked against measurements. A measured Sommerfeld coefficient is larger than the bare one, by the electrons' coupling to vibrations and spins.", "at_the_fermi_level_per_ev_and_atom": 0.41}, "run_times": ["r²SCAN ground state and Kubo–Greenwood sums in our DFT code (100 atoms): 126 s on 16 vCPUs (AMD EPYC)."]}